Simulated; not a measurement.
{"formula": "NiO2", "space_group": "P-3m1", "property": "point defect", "of": {"defect": "Cl on O's site"}, "method": {"name": "r²SCAN+rVV10 supercell at one k-point, searched from several starting structures in PBEsol, corrected for its size, and set against HSE06's band edges", "program": "VASP 6.6.1, with our DFT code for the band edges and the permittivity, and pydefect 0.10.1 for the correction", "known_error": "Twenty donors' levels were 0.15 eV from measured ones on average, but the seven deeper than 0.1 eV were 0.4 off and the worst 1.4; formation energies were 0.5 eV off for Schottky and Frenkel pairs, nearly all in halides, and a like calculation of neutral oxygen vacancies was 0.8 eV off."}, "notes": ["Charges from +1 to −1 were calculated, in a supercell of 72 atoms whose images lie 9.6 Å apart. There, at one mean-value k-point, away from Γ, VASP relaxed seven defect structures with PBEsol, and then, with r²SCAN+rVV10, the best at each charge that the defect held. A relaxation stops, often at its first step in the second functional, once it is predicted to gain under 4 meV more in the first or 8 meV in the second, and that gain is counted. One that runs out of steps may have up to 50 meV left. The size correction (after Kumagai and Oba) uses a static permittivity of 4.5 to 17.9 by axis.", "The remaining notes are on the crystal's structure and ground state.", "The gap in r²SCAN+rVV10 is typically 20 to 30% too narrow, by our tests."], "caution": "Some of these results are doubtful; see the notes after them.", "values": {"host_band_gap_eV": 2.48, "stable_charges": [1, 0, -1], "transition_levels": [{"charges": "+1/0", "above_valence_band_eV": 1.67, "below_conduction_band_eV": 0.81}, {"charges": "0/-1", "above_valence_band_eV": 2.1, "below_conduction_band_eV": 0.38}], "formation_energy_with_fermi_level_at_valence_band_top_eV": {"+1": 0.83, "0": 2.5, "-1": 4.61}, "formation_energy_with_fermi_level_in_mid_gap_eV": 2.08, "growth_for_these_energies": {"chemical_potentials_from_elements_at_0_K_eV": {"Cl": -1.2, "O": 0.0}, "in_equilibrium_with": ["the phases into which the crystal would decompose, in its place", "Cl₂ gas at 1000 K and 1 bar", "solid Ni₂O₃ (structure by analogy)"]}, "unpaired_electrons": {"+1": 0, "0": 1, "-1": 2}, "capture_of_a_carrier": {"charge_before": 0, "captures": "hole", "zero_phonon_line_eV": 1.67, "relaxation_energy_eV": 0.29, "mean_phonon_energy_meV": 53, "huang_rhys_factor": 5.5, "classical_barrier_to_nonradiative_capture_eV": 1.66, "emission_peak_if_radiative_eV": 1.38, "emission_width_at_300_K_eV": 0.33}}, "structure": {"cell": {"a": 2.772, "c": 4.335}, "sites": [["Ni", "1a", 0, 0, 0], ["O", "2d", "1/3", "2/3", 0.2168]], "relaxed_in": "r²SCAN+rVV10", "starting_structure": "a calculated one from the Materials Project"}, "ground_state": {"method": "r²SCAN+rVV10", "program": "our DFT code", "energy_above_hull_meV_per_atom": 19, "magnetic_order": "none"}, "notes_on_the_results": {"notes": ["Aligned by the mean electrostatic potential, HSE06's valence-band top lies 0.80 eV below r²SCAN+rVV10's, and its conduction-band bottom 0.49 eV above r²SCAN+rVV10's, whose gap is 1.19 eV with the supercell's settings. Unless it is said below, a deep level stays put while those edges move, so its depth changes by that edge's shift.", "At a charge of +1, it has 3 Ni at 2.20 Å and 3 O at 2.62 Å, where O had 3 Ni at 1.86 Å, and lies 0.4 Å off the site. At a charge of 0, with one unpaired electron and 58% of the atoms' spin on one Ni, it has 3 Ni at 2.16 to 2.32 Å and 2 O at 2.59 to 2.63 Å, where O had 3 Ni at 1.86 Å, and lies 0.4 Å off the site. At a charge of −1, with two unpaired electrons and 56% of the atoms' spin on three Ni, it has 3 Ni at 2.24 Å and 3 O at 2.59 Å, where O had 3 Ni at 1.86 Å, and lies 0.5 Å off the site.", "By these energies the crystal can't form from O₂ at 1000 K and 1 bar (−1.10 eV for O), so, of the growths that its competing phases allow, the one that needs the least of that gas is taken, whether or not it is the best. These energies put the crystal 8 meV per atom above its competing phases of other formulas, which is within the functional's error, so it is taken as level with them, which narrows the chemical potentials' range or fixes them.", "At a charge of 0 the defect can capture a hole from the valence-band top, which frees 1.67 eV. The atoms then move, by 1.2 amu^½ Å in mass-weighted distance, and give 0.29 eV to phonons, so the emission peaks at 1.38 eV. Of that relaxation, 0.04 eV is the correction for the cell's size, mostly for the ions' polarisation beyond it. The motion and its forces are only those within the cell. By the forces that set off that motion, the phonons' mean energy is 53 meV, and so the Huang–Rhys factor is 5.5. That makes the band 0.29 eV wide at half its height in the cold, and 0.33 eV at 300 K. The two states' parabolas cross 1.7 eV up, which is the classical barrier to capture without light. Any error in HSE06's gap passes into these energies. Stiff modes rule the phonons' mean energy, so the Huang–Rhys factor is a lower bound. In our tests in GaN, this method's emission peaks were 0.15 to 0.9 eV too low.", "The level (0/−1) lies inside r²SCAN's own conduction band, and would leave the gap if it moved with that edge to HSE06's. Each charge's spin was chosen in PBEsol, at a k-point that splits degenerate levels, so a higher one may be the true one. Only the nearest neighbours are listed, so longer bonds may be left out. The host's Ni may turn high-spin beside a defect, which wasn't sought, so lower states may have been missed. In such a compound of Ni, HSE06's gap may be too wide as well as too narrow, and the levels' depths err with it. The edges' error also passes into the formation energies of charged states, and of those with a shallow or localised carrier."]}, "run_times": {"this_property": ["Our DFT code, r²SCAN single point, 2 runs (3 atoms): 4 s (384 k-points) and 4 s (1,521 k-points) on 4 vCPUs (AMD EPYC).", "Our DFT code, r²SCAN single point with band energies, 3 runs (3 atoms): from 4 s (384 k-points, bands at 256 k-points) to 4 s (756 k-points, bands at 4 k-points) on 4 vCPUs (AMD EPYC), summing to 12 s.", "Our DFT code, HSE06 single point with band energies (3 atoms, 600 k-points, bands at 5 k-points): 29 s on 16 vCPUs (AMD EPYC).", "Our DFT code, r²SCAN DFPT Γ-point phonons, permittivity and Born charges with their ground state (3 atoms, 847 k-points, further k-points of its own for the field's response): 17 s on 4 vCPUs (AMD EPYC).", "pydefect, finite-size charge corrections, 9 runs: 2 to 3 s each on 4 vCPUs, summing to 19 s.", "Its runs, timed or not, include those on the perfect crystal, and any on an element, but not those behind its hull of competing phases."]}}